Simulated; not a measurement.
{"formula": "Ti2Co2Zn", "space_group": "P4/mbm", "property": "optical response and colour of a metal", "method": {"name": "r²SCAN", "program": "dft", "known_error": "In our tests on 21 metals, its reflectance near 633 nm missed the measured one by 4 percentage points in the median, but by 19 to 28 in copper, TiN and AuAl₂, and in an earlier test by 38 in VN."}, "notes": ["The spectrum is that of independent particles, without local fields or spin–orbit coupling. The free electrons' damping isn't calculated, but taken as 0.1 eV. The transitions between bands are smeared by 0.1 eV, and their lifetimes, which would smooth peaks and dips, are left out.", "A reflectance is a flat surface's at normal incidence, and the colour is that of its mirror reflection in daylight. They and ε are means over polarisations. The film is free-standing and has that mean ε, and the sunlight is AM1.5G. The sphere is far smaller than the wavelength, and a value for a range is a mean over photon energy. The dip is the lowest clear local minimum from 390 to 750 nm, and its place is only rough.", "These are the figures of the magnetic order that is given, and can change much with that order. The plasma energy and colour can be far off if the moments are false.", "The lowest plasmon is taken as the first energy at which ε₁ rises through zero with an ε₂ under 2, or under 5 if that zero is sharp. The strongest peak of energy loss can lie far higher. Over 8 eV ε₁ often grazes zero, so the plasmon can be many eV wide, and another zero could have counted. Its energy hasn't been tested against measurement.", "The remaining notes are on the crystal's structure and ground state.", "r²SCAN puts the magnetic metals Cr, Fe and Co too low in energy beside many of their compounds, so one that has been made can seem unstable, most of all where that element is among its competing phases.", "r²SCAN can give a metal moments that are too large, or that the real one lacks, and can choose the wrong order."], "structure": {"cell": {"a": 6.807, "c": 2.908}, "sites": [["Ti", "4g", 0.1623, 0.6623, 0], ["Co", "4h", 0.3635, 0.8635, 0.5], ["Zn", "2b", 0, 0, 0.5]], "relaxed_in": "r²SCAN", "starting_structure": "a calculated one from the Alexandria database"}, "values": {"unscreened_plasma_energy_of_free_electrons_eV": 2.88, "least_unscreened_plasma_energy_over_polarisations_eV": 2.83, "polarisation_of_plasmon_and_onset": "none, as they are those of the mean ε", "lowest_plasmon_eV": 14.86, "interband_onset_eV": null, "reflectance_percent": {"450 nm": 54, "550 nm": 55, "633 nm": 57, "650 nm": 57}, "permittivity_at_633_nm": {"ε1": 3.8, "ε2": 27}, "dip_in_reflectance": {"wavelength_nm": 460, "reflectance_percent": 54}, "interband_ε2": {"0.5 eV": 93, "0.75 eV": 44, "1 eV": 28, "1.25 eV": 28, "1.5 eV": 25, "2 eV": 26, "3 eV": 22, "5 eV": 8.1}, "colour_CIELAB": {"L*": 79, "a*": 1, "b*": 1, "C*": 1}, "sunlight_absorbed_by_an_opaque_piece_percent": 42, "daylight_through_a_10_nm_film_percent": 18, "width_of_hyperbolic_range_eV": 0.0, "absorption_of_a_small_sphere_in_water_um2_per_um3": {"400 to 700 nm": 11, "700 to 1350 nm": 4.6}, "mean_interband_ε2_from_800_to_2500_nm": 38}, "ground_state": {"method": "r²SCAN", "program": "dft", "energy_above_hull_meV_per_atom": 143, "magnetic_order": "antiferromagnetic"}, "notes_on_the_results": {"notes": ["The free electrons' plasma energy is 2.88 eV (2.8 across c and 3.0 along c). The mean ε₁ first rises through zero at 1.03 eV, but with an ε₂ of 28 that is too damped to count as a plasmon. The lowest zero that is sharp, or has little loss, is the plasmon at 14.86 eV.", "The mean ε₂ of the transitions between bands is already over 1 at 0.3 eV, the lowest energy that is looked at, so no onset is given. A clear window, in which it stays under 1 just above the plasmon, is looked for only where the plasmon lies under 5 eV.", "The absorption of a small sphere of it in water has no strong, clear peak between 0.5 and 5 eV, but rises to 57 μm² per μm³ by 5 eV. The sphere's plasmon needs ε₁ near −3.5 and a small ε₂.", "From 1.00 eV to 1.06 eV, ε₁ is negative for one polarisation and positive for another. But to count as hyperbolic it has to be larger in size than ε₂ in both, and no such range is 0.05 eV wide. Within that stretch it comes nearest at 1.04 eV, where ε is 2.1 + 27i across c and −2.0 + 30i along c."]}, "run_times": {"this_property": ["r²SCAN single point with independent-particle optics (10 atoms, 600 k-points, 300-point k-mesh for the optics, 155 bands, k·p interpolation between the k-points, spin-polarised): 71 s on 16 vCPUs (AMD EPYC)."]}}